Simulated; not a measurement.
{"formula": "Tl4Dy3YS8", "space_group": "R-3m", "property": "band gap", "method": {"name": "HSE06, without phonons or spin–orbit coupling, but for the values that name the coupling", "program": "our DFT code", "known_error": "In our tests on six semiconductors with 4f electrons in the core, HSE06's gap was narrower than the measured one, mostly an edge of absorption, by 0.35 eV on average and by up to 0.6."}, "notes": ["Whether the gap is direct is left open, since the calculated cell is nearly 4 copies of a smaller one, whose bands it folds together.", "Real 4f levels can lie within the gap, and absorb light below it.", "The remaining notes are on the crystal's structure and ground state.", "Dy is calculated as trivalent, with its 4f electrons held in the core, so their moment and levels are left out. Its PAW file is pslibrary's, regenerated with an added f projector that was set by agreement with VASP.", "The ground state's values with spin–orbit coupling are our DFT code's without it, plus the changes that VASP finds in r²SCAN, since our DFT code can't add it with our PAW files that hold 4f electrons in the core."], "caution": "The crystal's structure or ground state is in some doubt; see the notes after the results.", "structure": {"cell": {"a": 7.973, "c": 22.374}, "sites": [["Tl", "3a", 0, 0, 0], ["Tl", "9e", 0.5, 0, 0], ["Dy", "9d", 0.5, 0, 0.5], ["Y", "3b", 0, 0, 0.5], ["S", "6c", 0, 0, 0.2333], ["S", "18h", 0.1664, 0.8336, 0.1]], "relaxed_in": "r²SCAN+rVV10", "starting_structure": "a calculated one from the Alexandria database"}, "values": {"band_gap_eV": 2.05, "gap_type": null, "least_direct_gap_eV": null, "band_gap_with_spin_orbit_eV": 1.92}, "ground_state": {"method": "r²SCAN+rVV10", "program": "our DFT code", "energy_above_hull_meV_per_atom": 0, "band_gap_eV": 1.72, "band_gap_with_spin_orbit_eV": 1.59, "magnetic_order_without_4f_moments": "none"}, "notes_on_the_results": {"notes": ["The gap with spin–orbit coupling is HSE06's, less the 0.13 eV that the coupling takes from the gap in VASP's r²SCAN on this structure. That is only an estimate, and may be too wide, since VASP's band edges weren't searched for. The coupling can't be added in our DFT code, since our PAW files with 4f electrons in the core are only scalar-relativistic.", "The remaining notes are on the crystal's structure and ground state.", "The ground state's band edges weren't searched for again with spin–orbit coupling, so its gap with that may be too wide."]}, "run_times": {"this_property": ["Our DFT code, HSE06 single point with band energies (16 atoms, 25 k-points, bands at 1 k-point): 92 s on 16 vCPUs (Intel Xeon)."]}}